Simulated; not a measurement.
{"formula": "Cr5Se8", "space_group": "C2/m", "property": "magnetic ground state among collinear orders", "method": {"name": "r²SCAN", "program": "dft", "known_error": "On metals of V to Ni other than oxides and halides in our tests, it told rightly whether a magnet has a net moment or is an antiferromagnet in 82 of 96, made strong magnets' net moments 14% too large on average, and gave moments to 13 of 22 that have no magnetic order. Its competing phases and elements may have used any of our builds. Put on one zero, their energies agreed within 0.13 meV per atom in nine of ten, but about one magnetic run in fifty ended in another state."}, "notes": ["The moments are spins alone, and a site's is that within a sphere whose radius is about 0.4 of its atom's shortest bond.", "A label such as Cr1 counts that element's sites, in the structure's order.", "The polarisation is averaged over about 0.1 eV.", "Moments that are too large can reverse the polarisation's sign, as they do in iron.", "In our tests r²SCAN made most magnetic metals' net moments too large, a few by over half. A weak moment can be several times too large, and even a large one may not be real.", "Without a U, r²SCAN can turn an insulating sulfide or selenide with moments into a metal, as r²SCAN did GaV₄S₈ in our tests, though most such metals had no gap in HSE06 either.", "r²SCAN's large moments on Cr made several metals' volumes over 5% too large in our tests."], "caution": "Some of these results are doubtful; see the notes after them.", "structure": {"cell": {"a": 11.695, "b": 7.244, "c": 8.51, "beta": 132.38}, "sites": [["Cr", "2a", 0, 0, 0], ["Cr", "4h", 0, 0.2702, 0.5], ["Cr", "4i", 0.2693, 0, 0.0095], ["Se", "4i", 0.0225, 0, 0.3226], ["Se", "4i", 0.4549, 0, 0.6672], ["Se", "8j", 0.2127, 0.241, 0.1694]], "relaxed_in": "r²SCAN", "starting_structure": "a calculated one from the Materials Project"}, "values": {"magnetic_order": "ferromagnetic", "kind_of_order_is_decided_in_this_method": true, "net_moment_μB_per_formula_unit": 14.04, "magnetisation_T": 0.61, "site_moments_μB": {"Cr1": 3.01, "Cr2": 2.84, "Cr3": 2.86, "Se1": -0.18, "Se2": -0.2, "Se3": -0.17}, "spin_polarisation_at_fermi_level_percent": 87, "list_of_orders": [{"order": "parallel spins", "energy_meV_per_magnetic_atom": 0}, {"order": "spins opposed in half of the Cr1–Cr3 pairs at 3.10 Å, none of the Cr2–Cr2 pairs at 3.33 Å, none of the Cr3–Cr3 pairs at 3.64 Å, half of the Cr1–Cr2 pairs at 4.64 Å and half at 4.68 Å", "energy_meV_per_magnetic_atom": 22}, {"order": "spins opposed in all of the Cr1–Cr3 pairs at 3.10 Å, none of the Cr2–Cr2 pairs at 3.33 Å, none of the Cr3–Cr3 pairs at 3.64 Å, all of the Cr1–Cr2 pairs at 4.64 Å and all at 4.68 Å", "energy_meV_per_magnetic_atom": 24}]}, "ground_state": {"method": "r²SCAN", "program": "dft", "energy_above_hull_meV_per_atom": 4}, "notes_on_the_results": {"notes": ["By their coarse meshes of k-points, the list's energies can be several meV off.", "This is the lowest state found from 22 collinear starts. The list's distances and energies, per Cr, are from rougher runs with fewer k-points, on the structure relaxed from parallel spins. With the two compared states relaxed and with the full k-points, the best other state (spins opposed in all of the Cr1–Cr3 pairs at 3.10 Å, none of Cr2–Cr2 at 3.33 Å, none of Cr3–Cr3 at 3.64 Å, all of Cr1–Cr2 at 4.64 Å and all at 4.68 Å) lies 15.3 meV per Cr higher. The list leaves out further states, from +34 up.", "The best other state, which lay at +24 meV per Cr in the rougher runs, has relaxed into a structure that differs from the ground state's by a strain of up to 2.2% and shifts of up to 0.06 Å. A start with parallel spins that is relaxed from there reaches no clearly lower form.", "It isn't a half-metal: the minority spin has a gap of 1.09 eV, but the Fermi level lies 0.16 eV below it."]}}